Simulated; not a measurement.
{"formula": "C7H6FNO", "space_group": "P2_1/c", "property": "orbital make-up of the electronic states", "method": {"name": "r²SCAN+rVV10, with Löwdin's projections of the states", "program": "our DFT code", "known_error": "In our tests on 61 crystals, our DFT code and VASP agreed within 0.05 eV on a centre and 1 point on a share nine times in ten, but another choice of orbitals often changes a share by 10 to 60% of itself, and typically moves a centre by 0.1 eV, or by 0.3 for an early metal's d and 0.7 for a metal's p."}, "notes": ["Our DFT code projects the states on free atoms' orbitals, made orthogonal by Löwdin's method, and our own script averages over energy, so counts and shares are approximate.", "A shell's centre is the mean energy of the middle 80% of its filled states, over all its element's atoms, and its marks are the means around their 10% and 90% points. Its count includes its share of the bonds, so a formally empty shell has one too.", "What a shell has below the lowest energy that is counted, as in the 2s bands of N, O and F, is left out, so its count can be short.", "Energies are from the valence-band top, and states are counted down to −12 eV. A shell may have gaps between its marks, so its centre is a mean and needn't be a level. Weight in a distant band can pull a mark far out, and the centre too.", "The shares of the highest filled and the lowest empty state are means over any states that are degenerate with them. Those within 0.3 eV can differ, since a flatter band nearby can outweigh that state.", "The rest of the states lies in shells that aren't named, such as most elements' outer s, or in no orbital, as between the atoms.", "The remaining notes are on the crystal's structure and ground state.", "In a crystal of molecules, the gap in r²SCAN+rVV10 was typically 35 to 45% narrower than by G₀W₀ in our tests."], "values": {"filled_shells": {"C 2p": {"electrons_per_atom": 2.7, "centre_eV": -4.49, "lower_mark_eV": -9.3, "upper_mark_eV": -0.5}, "H 1s": {"electrons_per_atom": 0.6, "centre_eV": -5.95, "lower_mark_eV": -9.6, "upper_mark_eV": -2.8}, "O 2p": {"electrons_per_atom": 4.7, "centre_eV": -2.51, "lower_mark_eV": -6.4, "upper_mark_eV": -0.3}, "N 2p": {"electrons_per_atom": 4.2, "centre_eV": -4.84, "lower_mark_eV": -9.1, "upper_mark_eV": -0.5}, "F 2p": {"electrons_per_atom": 5.3, "centre_eV": -5.41, "lower_mark_eV": -8.7, "upper_mark_eV": -2.6}}, "shares_within_0.3_eV_of_the_valence_band_top_percent": {"C 2p": 63, "O 2p": 21, "N 2p": 8, "F 2p": 6, "the rest": 1}, "shares_within_0.3_eV_of_the_conduction_band_bottom_percent": {"C 2p": 75, "O 2p": 9, "N 2p": 8, "F 2p": 2, "the rest": 5}, "shares_of_the_highest_filled_state_percent": {"C 2p": 73, "N 2p": 15, "F 2p": 6, "O 2p": 5, "the rest": 1}, "shares_of_the_lowest_empty_state_percent": {"C 2p": 74, "O 2p": 9, "N 2p": 9, "F 2p": 2, "the rest": 6}}, "structure": {"cell": {"a": 8.508, "b": 7.655, "c": 9.477, "beta": 91.87}, "sites": [["C", "4e", 0.0941, 0.0742, 0.3443], ["C", "4e", 0.1264, 0.2086, 0.4385], ["C", "4e", 0.1754, 0.5813, 0.8626], ["C", "4e", 0.2343, 0.1931, 0.5502], ["C", "4e", 0.2836, 0.6032, 0.975], ["C", "4e", 0.3116, 0.0349, 0.569], ["C", "4e", 0.3712, 0.7291, 0.4857], ["H", "4e", 0.0078, 0.0905, 0.2589], ["H", "4e", 0.1546, 0.6879, 0.7894], ["H", "4e", 0.258, 0.1967, 0.1194], ["H", "4e", 0.3969, 0.0207, 0.6554], ["H", "4e", 0.4079, 0.7477, 0.7017], ["H", "4e", 0.4945, 0.5677, 0.6168], ["O", "4e", 0.3904, 0.6399, 0.3769], ["N", "4e", 0.4289, 0.6798, 0.6116], ["F", "4e", 0.0491, 0.1391, 0.921]], "relaxed_in": "r²SCAN+rVV10", "starting_structure": "a measured one from the Crystallography Open Database"}, "ground_state": {"method": "r²SCAN+rVV10", "program": "our DFT code", "energy_above_hull_meV_per_atom": 235, "magnetic_order": "none"}, "notes_on_the_results": {"notes": ["The remaining notes are on the crystal's structure and ground state.", "Its volume ends 5% smaller than in the measured structure from which it began. The calculation leaves out thermal and zero-point expansion."]}, "run_times": {"this_property": ["Our DFT code, r²SCAN+rVV10 single point with density of states (64 atoms, 36 k-points, 336-point k-mesh for the density of states): 85 s on 16 vCPUs (AMD EPYC)."]}}